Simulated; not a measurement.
{"formula": "VIr5Ga4", "space_group": "P4/mmm", "property": "orbital make-up of the electronic states", "method": {"name": "r²SCAN, with Löwdin's projections of the states", "program": "our DFT code", "known_error": "In our tests on 61 crystals, our DFT code and VASP agreed within 0.05 eV on a centre and 1 point on a share nine times in ten, but another choice of orbitals often changes a share by 10 to 60% of itself, and typically moves a centre by 0.1 eV, or by 0.3 for an early metal's d and 0.7 for a metal's p."}, "notes": ["Our DFT code projects the states on free atoms' orbitals, made orthogonal by Löwdin's method, and our own script averages over energy, so counts and shares are approximate.", "A shell's centre is the mean energy of the middle 80% of its filled states, over all its element's atoms, and its marks are the means around their 10% and 90% points. Its count includes its share of the bonds, so a formally empty shell has one too.", "Energies are from the Fermi level, and states are counted down to −12 eV, or −17 for V 3d, Ga 4s and Ga 4p. A shell may have gaps between its marks, so its centre is a mean and needn't be a level. Weight in a distant band can pull a mark far out, and the centre too.", "Densities of states are of both spins, and are converged to about 5%, except beside narrow peaks and in dips. Those at the Fermi level are averaged over about 0.1 eV, so beside a steep edge they take in its tail.", "The rest of the states lies in shells that aren't named, such as most elements' outer s, or in no orbital, as between the atoms. Most metals' empty p shells aren't projected on, so their neighbours' counts and shares take in part of that weight.", "These states are calculated without spin–orbit coupling, which would split Ir 5d.", "The remaining notes are on the crystal's structure and ground state.", "A non-collinear magnetic order, of which none was calculated, may be lower.", "r²SCAN can give a metal moments that are too large, or that the real one lacks, and can choose the wrong order."], "caution": "The crystal's structure or ground state is in some doubt; see the notes after the results.", "values": {"filled_shells": {"V 3d": {"electrons_per_atom": 3.8, "centre_eV": -2.42, "lower_mark_eV": -5.0, "upper_mark_eV": -0.4}, "Ir 5d": {"electrons_per_atom": 8.1, "centre_eV": -3.37, "lower_mark_eV": -6.1, "upper_mark_eV": -1.3}, "Ga 4s": {"electrons_per_atom": 1.0, "centre_eV": -8.5, "lower_mark_eV": -11.2, "upper_mark_eV": -4.3}, "Ga 4p": {"electrons_per_atom": 2.2, "centre_eV": -5.34, "lower_mark_eV": -9.6, "upper_mark_eV": -1.8}}, "states_at_the_fermi_level_per_eV_per_atom": 0.35, "mean_states_per_eV_per_atom_in_ranges_from_the_fermi_level": {"−1.5 to 0 eV": 0.51, "−0.3 to 0 eV": 0.32, "0 to 0.3 eV": 0.46, "0 to 1.5 eV": 0.54}, "shares_at_the_fermi_level_percent": {"Ir 5d": 44, "V 3d": 30, "Ga 4p": 11, "Ga 4s": 6, "the rest": 8}, "states_at_the_fermi_level_per_eV_per_atom_of_its_element": {"V 3d": 1.06, "Ir 5d": 0.31, "Ga 4s": 0.053, "Ga 4p": 0.096}}, "structure": {"cell": {"a": 2.898, "c": 16.497}, "sites": [["V", "1a", 0, 0, 0], ["Ir", "1d", 0.5, 0.5, 0.5], ["Ir", "2h", 0.5, 0.5, 0.1045], ["Ir", "2h", 0.5, 0.5, 0.3027], ["Ga", "2g", 0, 0, 0.2039], ["Ga", "2g", 0, 0, 0.4014]], "relaxed_in": "r²SCAN", "starting_structure": "a calculated one from the Alexandria database"}, "ground_state": {"method": "r²SCAN", "program": "our DFT code", "energy_above_hull_meV_per_atom": 68, "magnetic_order": "antiferromagnetic"}, "notes_on_the_results": {"notes": ["Within 1.5 eV of the Fermi level the density of states, per eV and atom and averaged over about 0.1 eV, is highest (0.91) at the upper end of that range. Within 1.5 eV of the Fermi level it is lowest (0.32) at −0.35 eV.", "The remaining notes are on the crystal's structure and ground state.", "In its magnetic order, a distortion shifts atoms by up to 0.04 Å, which is averaged out in the structure that is given."]}, "run_times": {"this_property": ["Our DFT code, r²SCAN single point with density of states (40 atoms, 135 k-points, 512-point k-mesh for the density of states, spin-polarised): 3.8 min on 16 vCPUs (AMD EPYC)."]}}